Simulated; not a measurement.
{"series": "Wurtzites with 6 Zr on cation sites and 2 cation vacancies, in a cell of 48 formula units, stress-free", "what_changes": "the host", "about": "These values are gathered from the members' own records, and the series may have further members that aren't given here. A pair of members is compared in the methods that have both. The methods disagree on it if two put it in opposite orders, each by more than any stated margin, and it's otherwise too close to tell if one is within that margin. Signs are counted likewise. A percentage is null where the mean size is within the margin. Agreement between methods doesn't show that they're right.", "quantities": [{"quantity": "the rock salt phase's energy over the wurtzite phase's, in meV per formula unit", "methods_and_checks": ["DFT, from structures that the learned potential PET-MAD proposed. Each semilocal functional has its own relaxations, and any other method is a single point on those of r²SCAN+rVV10. Rock salt's cations are always quasi-random. The nearest checks against measurements follow, for r²SCAN+rVV10. The dopant's share past which rock salt is lower than wurtzite, against where it first appears in films: 33% off on 4 values (mark 25%). This missed our marks. It's 49% against 35 to 40% in AlScN, 37% against 58% in ZnMgO, and 19% against 30% in AlCrN."], "members": [{"member": "AlN", "r²SCAN+rVV10": 221.6, "r²SCAN": 262.9, "PBEsol": 133.1, "LDA": 120.0, "HSE06": 215.1}, {"member": "GaN", "r²SCAN+rVV10": 583.3, "r²SCAN": 635.2, "PBEsol": 549.8, "LDA": 556.3, "HSE06": 640.9}, {"member": "Al0.75Sc0.25N", "r²SCAN+rVV10": 69.3, "r²SCAN": 111.4, "PBEsol": 1.2, "LDA": -17.8, "HSE06": 78.8}], "agreement": {"margin": 2.0, "all methods": {"on_each_member's_sign": {"agree": 2, "disagree": 1}, "on_each_pair's_order": {"agree": 3, "disagree": 0}}, "r²SCAN against r²SCAN+rVV10": {"on_each_member's_sign": {"agree": 3, "disagree": 0}, "on_each_pair's_order": {"agree": 3, "disagree": 0}, "mean_difference": 45.1, "mean_absolute_difference_as_percent_of_the_mean_size": 15.5, "mean_absolute_difference_in_changes_between_members_as_percent_of_their_mean_size": 2.1}, "PBEsol against r²SCAN+rVV10": {"on_each_member's_sign": {"agree": 2, "disagree": 0, "too_close_to_tell": 1}, "on_each_pair's_order": {"agree": 3, "disagree": 0}, "mean_difference": -63.4, "mean_absolute_difference_as_percent_of_the_mean_size": 21.7, "mean_absolute_difference_in_changes_between_members_as_percent_of_their_mean_size": 10.7}, "LDA against r²SCAN+rVV10": {"on_each_member's_sign": {"agree": 2, "disagree": 1}, "on_each_pair's_order": {"agree": 3, "disagree": 0}, "mean_difference": -71.9, "mean_absolute_difference_as_percent_of_the_mean_size": 24.7, "mean_absolute_difference_in_changes_between_members_as_percent_of_their_mean_size": 14.5}, "HSE06 against r²SCAN+rVV10": {"on_each_member's_sign": {"agree": 3, "disagree": 0}, "on_each_pair's_order": {"agree": 3, "disagree": 0}, "mean_difference": 20.2, "mean_absolute_difference_as_percent_of_the_mean_size": 8.4, "mean_absolute_difference_in_changes_between_members_as_percent_of_their_mean_size": 12.5}}}, {"quantity": "the wurtzite phase's gap, in eV", "methods_and_checks": ["DFT, from structures that the learned potential PET-MAD proposed. Each semilocal functional has its own relaxations, and any other method is a single point on those of r²SCAN+rVV10. The gap counts a defect's level. The nearest checks against measurements follow. The HSE06 gap, against AlScN, AlBN, AlYN and ZnMgO films: 12% off on 13 values (mark 10%); the changes are 39% off; 7 of 8 go the right way. This missed our marks."], "members": [{"member": "AlN", "r²SCAN+rVV10": 2.8, "r²SCAN": 2.82, "PBEsol": 2.39, "LDA": 2.36, "HSE06": 3.63}, {"member": "GaN", "r²SCAN+rVV10": 1.98, "r²SCAN": 1.95, "PBEsol": 1.51, "LDA": 1.71, "HSE06": 2.85}, {"member": "Al0.75Sc0.25N", "r²SCAN+rVV10": 2.81, "r²SCAN": 2.83, "PBEsol": 2.38, "LDA": 2.35, "HSE06": 3.59}], "agreement": {"margin": 0.03, "all methods": {"on_each_member's_sign": {"agree": 3, "disagree": 0}, "on_each_pair's_order": {"agree": 2, "disagree": 0, "too_close_to_tell": 1}}, "r²SCAN against r²SCAN+rVV10": {"on_each_member's_sign": {"agree": 3, "disagree": 0}, "on_each_pair's_order": {"agree": 2, "disagree": 0, "too_close_to_tell": 1}, "mean_difference": 0.00333, "mean_absolute_difference_as_percent_of_the_mean_size": 0.9, "mean_absolute_difference_in_changes_between_members_as_percent_of_their_mean_size": 6.0}, "PBEsol against r²SCAN+rVV10": {"on_each_member's_sign": {"agree": 3, "disagree": 0}, "on_each_pair's_order": {"agree": 2, "disagree": 0, "too_close_to_tell": 1}, "mean_difference": -0.437, "mean_absolute_difference_as_percent_of_the_mean_size": 17.3, "mean_absolute_difference_in_changes_between_members_as_percent_of_their_mean_size": 7.2}, "LDA against r²SCAN+rVV10": {"on_each_member's_sign": {"agree": 3, "disagree": 0}, "on_each_pair's_order": {"agree": 2, "disagree": 0, "too_close_to_tell": 1}, "mean_difference": -0.39, "mean_absolute_difference_as_percent_of_the_mean_size": 15.4, "mean_absolute_difference_in_changes_between_members_as_percent_of_their_mean_size": 22.9}, "HSE06 against r²SCAN+rVV10": {"on_each_member's_sign": {"agree": 3, "disagree": 0}, "on_each_pair's_order": {"agree": 2, "disagree": 0, "too_close_to_tell": 1}, "mean_difference": 0.827, "mean_absolute_difference_as_percent_of_the_mean_size": 32.7, "mean_absolute_difference_in_changes_between_members_as_percent_of_their_mean_size": 10.8}}}, {"quantity": "the barrier to uniform reversal by the layered hexagonal structure, in meV per formula unit", "methods_and_checks": ["DFT, from structures that the learned potential PET-MAD proposed. Each semilocal functional has its own relaxations, and any other method is a single point on those of r²SCAN+rVV10. A barrier is its top over the starting state, so it leaves out the larger climb from any lower structure on the way. Barriers have no measured values. The nearest checks against measurements follow, for r²SCAN+rVV10. The steepest slope of a uniform reversal's energy against its polarisation, in stress-free cells, against alloy films' coercive fields: 4.0 times as large on 9 values (mark 50%). This missed our marks. In clamped AlScN it's 6 times. Films switch by nuclei and moving walls. That slope's relative changes, against those of coercive fields: the changes are 39% off; 12 of 14 go the right way. This met our marks."], "members": [{"member": "AlN", "r²SCAN+rVV10": 149.3, "r²SCAN": 158.2, "PBEsol": 115.4, "LDA": 113.5, "HSE06": 144.6}, {"member": "GaN", "r²SCAN+rVV10": 313.3, "r²SCAN": 319.5, "PBEsol": 293.3, "LDA": 304.3, "HSE06": 313.1}, {"member": "Al0.75Sc0.25N", "r²SCAN+rVV10": 77.8, "r²SCAN": 84.4, "PBEsol": 50.7, "LDA": 47.9, "HSE06": 74.2}], "agreement": {"margin": 2.0, "all methods": {"on_each_member's_sign": {"agree": 3, "disagree": 0}, "on_each_pair's_order": {"agree": 3, "disagree": 0}}, "r²SCAN against r²SCAN+rVV10": {"on_each_member's_sign": {"agree": 3, "disagree": 0}, "on_each_pair's_order": {"agree": 3, "disagree": 0}, "mean_difference": 7.23, "mean_absolute_difference_as_percent_of_the_mean_size": 4.0, "mean_absolute_difference_in_changes_between_members_as_percent_of_their_mean_size": 1.1}, "PBEsol against r²SCAN+rVV10": {"on_each_member's_sign": {"agree": 3, "disagree": 0}, "on_each_pair's_order": {"agree": 3, "disagree": 0}, "mean_difference": -27.0, "mean_absolute_difference_as_percent_of_the_mean_size": 15.0, "mean_absolute_difference_in_changes_between_members_as_percent_of_their_mean_size": 5.9}, "LDA against r²SCAN+rVV10": {"on_each_member's_sign": {"agree": 3, "disagree": 0}, "on_each_pair's_order": {"agree": 3, "disagree": 0}, "mean_difference": -24.9, "mean_absolute_difference_as_percent_of_the_mean_size": 13.8, "mean_absolute_difference_in_changes_between_members_as_percent_of_their_mean_size": 11.4}, "HSE06 against r²SCAN+rVV10": {"on_each_member's_sign": {"agree": 3, "disagree": 0}, "on_each_pair's_order": {"agree": 3, "disagree": 0}, "mean_difference": -2.83, "mean_absolute_difference_as_percent_of_the_mean_size": 1.6, "mean_absolute_difference_in_changes_between_members_as_percent_of_their_mean_size": 1.9}}}, {"quantity": "the barrier on the lowest free path found, in meV per formula unit", "methods_and_checks": ["DFT, from structures that the learned potential PET-MAD proposed. Each semilocal functional has its own relaxations, and any other method is a single point on those of r²SCAN+rVV10. A barrier is its top over the starting state, so it leaves out the larger climb from any lower structure on the way. On a free path the rows of atoms needn't reverse in step, so its barrier depends on the cell's size. The main method is r²SCAN+rVV10. The other methods have only the saddle that is highest in the main one. Barriers have no measured values. The nearest checks against measurements follow, for r²SCAN+rVV10. The steepest slope of a uniform reversal's energy against its polarisation, in stress-free cells, against alloy films' coercive fields: 4.0 times as large on 9 values (mark 50%). This missed our marks. In clamped AlScN it's 6 times. Films switch by nuclei and moving walls. That slope's relative changes, against those of coercive fields: the changes are 39% off; 12 of 14 go the right way. This met our marks."], "members": [{"member": "AlN", "r²SCAN+rVV10": 67.0, "r²SCAN": 64.6, "PBEsol": 65.8, "LDA": 68.1, "HSE06": 65.1}, {"member": "GaN", "r²SCAN+rVV10": 86.9, "r²SCAN": 82.4, "PBEsol": 82.0, "LDA": 87.4, "HSE06": 80.3}, {"member": "Al0.75Sc0.25N", "note": "Its own record lists a doubt. The structure found as the free path's top lies no higher than an end of its path in LDA (27.4 meV per formula unit), so it's no top there, and isn't given as a barrier.", "r²SCAN+rVV10": 39.7, "r²SCAN": 41.5, "PBEsol": 28.9, "HSE06": 37.3}], "agreement": {"margin": 2.0, "all methods": {"on_each_member's_sign": {"agree": 3, "disagree": 0}, "on_each_pair's_order": {"agree": 3, "disagree": 0}}, "r²SCAN against r²SCAN+rVV10": {"on_each_member's_sign": {"agree": 3, "disagree": 0}, "on_each_pair's_order": {"agree": 3, "disagree": 0}, "mean_difference": -1.7, "mean_absolute_difference_as_percent_of_the_mean_size": 4.5, "mean_absolute_difference_in_changes_between_members_as_percent_of_their_mean_size": 13.3}, "PBEsol against r²SCAN+rVV10": {"on_each_member's_sign": {"agree": 3, "disagree": 0}, "on_each_pair's_order": {"agree": 3, "disagree": 0}, "mean_difference": -5.63, "mean_absolute_difference_as_percent_of_the_mean_size": 8.7, "mean_absolute_difference_in_changes_between_members_as_percent_of_their_mean_size": 20.3}, "HSE06 against r²SCAN+rVV10": {"on_each_member's_sign": {"agree": 3, "disagree": 0}, "on_each_pair's_order": {"agree": 3, "disagree": 0}, "mean_difference": -3.63, "mean_absolute_difference_as_percent_of_the_mean_size": 5.6, "mean_absolute_difference_in_changes_between_members_as_percent_of_their_mean_size": 10.0}, "LDA against r²SCAN+rVV10": {"on_each_member's_sign": {"agree": 2, "disagree": 0}, "on_each_pair's_order": {"agree": 1, "disagree": 0}, "mean_difference": 0.8, "mean_absolute_difference_as_percent_of_the_mean_size": 1.0, "mean_absolute_difference_in_changes_between_members_as_percent_of_their_mean_size": 3.0}}}, {"quantity": "the polarisation that reverses by the layered hexagonal structure, in μC/cm²", "methods_and_checks": ["DFT, from structures that the learned potential PET-MAD proposed. Each semilocal functional has its own relaxations, and any other method is a single point on those of r²SCAN+rVV10. The nearest checks against measurements follow, for r²SCAN+rVV10. The polarisation, against the remanent one of AlScN, AlBN, AlYN, AlGdN, GaScN and ZnMgO films: 7% off on 15 values (mark 10%); the changes are 37% off; 6 of 6 go the right way. This met our marks."], "members": [{"member": "AlN", "r²SCAN+rVV10": 117.4, "r²SCAN": 117.8, "PBEsol": 115.6, "LDA": 116.7}, {"member": "GaN", "r²SCAN+rVV10": 120.5, "r²SCAN": 120.3, "PBEsol": 120.3, "LDA": 122.4}, {"member": "Al0.75Sc0.25N", "r²SCAN+rVV10": 90.4, "r²SCAN": 91.9, "PBEsol": 86.1, "LDA": 84.8}], "agreement": {"margin": 0.3, "all methods": {"on_each_member's_sign": {"agree": 3, "disagree": 0}, "on_each_pair's_order": {"agree": 3, "disagree": 0}}, "r²SCAN against r²SCAN+rVV10": {"on_each_member's_sign": {"agree": 3, "disagree": 0}, "on_each_pair's_order": {"agree": 3, "disagree": 0}, "mean_difference": 0.567, "mean_absolute_difference_as_percent_of_the_mean_size": 0.6, "mean_absolute_difference_in_changes_between_members_as_percent_of_their_mean_size": 5.6}, "PBEsol against r²SCAN+rVV10": {"on_each_member's_sign": {"agree": 3, "disagree": 0}, "on_each_pair's_order": {"agree": 3, "disagree": 0}, "mean_difference": -2.1, "mean_absolute_difference_as_percent_of_the_mean_size": 1.9, "mean_absolute_difference_in_changes_between_members_as_percent_of_their_mean_size": 13.6}, "LDA against r²SCAN+rVV10": {"on_each_member's_sign": {"agree": 3, "disagree": 0}, "on_each_pair's_order": {"agree": 3, "disagree": 0}, "mean_difference": -1.47, "mean_absolute_difference_as_percent_of_the_mean_size": 2.5, "mean_absolute_difference_in_changes_between_members_as_percent_of_their_mean_size": 24.9}}}]}